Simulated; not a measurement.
{"formula": "CaLa2PtO6", "space_group": "P2_1/c", "property": "lattice thermal conductivity", "of": {"temperature_K": 300}, "method": {"name": "the phonons' Boltzmann equation with three-phonon, four-phonon and isotope scattering, and wave-like tunnelling between branches, on forces from r²SCAN", "program": "The DFT code, phono3py 4.13 and FourPhonon 1.3, with our own scripts for the force constants", "known_error": "In our test of r²SCAN near 300 K on 44 crystals that are bonded in three dimensions, it lay typically 13% above single crystals' measured values and 50% above polycrystals', and one in ten was off by a factor of 2."}, "notes": ["The crystal is taken as perfectly ordered, and any mixing of its elements on one kind of site, as in a solid solution, would usually lower the conductivity, and greatly if their masses differ widely.", "The conductivity is a mean over directions, for the perfect lattice as it is at 0 K, whether or not that survives to this temperature.", "The force constants were fitted to the forces in 70 randomly displaced supercells, with Born charges found by perturbation theory with r²SCAN.", "The strongest bonds set the cubic forces' share, which says little of a loosely held atom.", "The carriers' medians are weighted by the heat that each mode carries, and that of the free path needn't be the product of the other two. These medians follow whichever modes still carry the heat, so more scattering can raise them.", "Branches are counted from the lowest at each wavevector.", "The phonons' mesh has 315 wavevectors, and a listed mode's share of the heat is that of all its equivalent wavevectors together. The modes nearest Γ also stand for the longer waves that the mesh misses, so their shares, and those of the lowest frequencies, depend on the mesh.", "Tunnelling between branches is in the conductivity, and is left out of the shares of the heat and of the medians.", "Wavevectors q are in the reciprocal axes of the conventional cell.", "The values leave out spin–orbit coupling.", "The remaining notes are on the crystal's structure and ground state.", "In our tests on compounds of Rh, Ir, Pd, Pt or Au with oxygen or a halogen, the gap in r²SCAN was typically 30 to 50% narrower than HSE06's, which may itself be too wide."], "values": {"conductivity_W_per_m_K": 3.4, "conductivity_by_axis_W_per_m_K": {"a": 3.5, "b": 3.3, "c": 3.4}, "isotopically_pure_conductivity_W_per_m_K": 3.4, "conductivity_in_100_nm_grains_W_per_m_K": 2.4, "conductivity_by_axis_within_one_100_nm_grain_W_per_m_K": {"a": 2.5, "b": 2.3, "c": 2.4}, "frequency_below_which_heat_is_carried_in_100_nm_grains_cm-1": {"50%": 61, "90%": 157}, "percent_of_heat_by_the_lowest_three_branches_in_100_nm_grains": 67, "lattice_thermal_diffusivity_mm2_per_s": 1.4, "isochoric_heat_capacity_MJ_per_m3_K": 2.44, "heat_carriers": {"median_free_path_nm": 34, "median_speed_km_per_s": 2.7, "median_lifetime_ps": 11, "percent_of_heat_capacity_that_carries_half_the_heat": 0.51}, "frequency_below_which_heat_is_carried_cm-1": {"50%": 50, "90%": 138}, "percent_of_heat_by_frequency_cm-1": {"0 to 25": 11, "25 to 50": 39, "50 to 75": 26, "75 to 100": 8, "100 to 125": 4, "125 to 150": 5, "150 to 175": 2, "175 to 200": 0, "200 to 225": 0, "over 225": 5}, "percent_of_heat_by_branch": {"1": 25, "2": 25, "3": 27, "4": 4, "5": 2, "6": 1, "7 to 60": 17}, "modes_that_carry_the_most_heat": [{"branch": 3, "at": "q = (1/9, 0, −1/5)", "equivalent_wavevectors": 2, "frequency_cm-1": 40, "speed_km_per_s": 5.2, "lifetime_ps": 28, "percent_of_heat": 3.9}, {"branch": 3, "at": "q = (1/9, 1/7, −1/5)", "equivalent_wavevectors": 4, "frequency_cm-1": 62, "speed_km_per_s": 5.0, "lifetime_ps": 16, "percent_of_heat": 3.9}, {"branch": 3, "at": "q = (0, 1/7, 0)", "equivalent_wavevectors": 2, "frequency_cm-1": 43, "speed_km_per_s": 5.0, "lifetime_ps": 24, "percent_of_heat": 3.8}, {"branch": 3, "at": "q = (1/9, 0, 0)", "equivalent_wavevectors": 2, "frequency_cm-1": 41, "speed_km_per_s": 5.0, "lifetime_ps": 27, "percent_of_heat": 3.7}, {"branch": 3, "at": "q = (1/9, 1/7, 0)", "equivalent_wavevectors": 4, "frequency_cm-1": 63, "speed_km_per_s": 5.0, "lifetime_ps": 11, "percent_of_heat": 2.7}, {"branch": 3, "at": "q = (0, 1/7, 1/5)", "equivalent_wavevectors": 4, "frequency_cm-1": 61, "speed_km_per_s": 4.7, "lifetime_ps": 11, "percent_of_heat": 2.5}, {"branch": 3, "at": "q = (0, 0, 1/5)", "equivalent_wavevectors": 2, "frequency_cm-1": 45, "speed_km_per_s": 5.1, "lifetime_ps": 16, "percent_of_heat": 2.3}, {"branch": 2, "at": "q = (1/9, 0, −1/5)", "equivalent_wavevectors": 2, "frequency_cm-1": 25, "speed_km_per_s": 3.2, "lifetime_ps": 40, "percent_of_heat": 2.2}], "heat_capacity_weighted_anharmonic_linewidth_percent_of_frequency": 2.7, "cubic_forces_at_classical_thermal_displacements_percent_of_harmonic": 16, "four_phonon_percent_of_heat_carrying_phonons_scattering": 9, "tunnelling_percent_of_conductivity": 10}, "structure": {"cell": {"a": 5.689, "b": 5.939, "c": 9.909, "beta": 124.52}, "sites": [["Ca", "2a", 0, 0, 0], ["La", "4e", 0.266, 0.0572, 0.7491], ["Pt", "2d", 0.5, 0, 0.5], ["O", "4e", 0.1575, 0.0417, 0.2663], ["O", "4e", 0.2646, 0.6872, 0.0532], ["O", "4e", 0.3801, 0.2154, 0.0605]], "relaxed_in": "r²SCAN", "starting_structure": "a calculated one from the Alexandria database"}, "ground_state": {"method": "r²SCAN", "program": "dft", "energy_above_hull_meV_per_atom": 0, "magnetic_order": "none"}, "notes_on_the_results": {"notes": ["The conductivity would be 10% higher without four-phonon scattering, and unchanged in the relaxation-time approximation.", "Our own correction for the longest sound waves, which phono3py's mesh samples poorly, gives 17% of the conductivity.", "The grains' walls are taken to scatter every phonon. The conductivity in grains includes 0.35 W/(m K) of tunnelling, which was calculated again with the walls' scattering added to the modes' widths. The values by axis within one grain include tunnelling.", "Tunnelling isn't calculated again for the mean values without four-phonon scattering and with one isotope of each element, but is held at 0.35 W/(m K).", "By the fitted force constants, the lowest optical mode at Γ is 73 cm⁻¹, with 70% of its kinetic energy on La, 18% on Pt and 10% on O; and the lowest mode of the waves that double the cell, at q = (0, 0, 1/2), is 48 cm⁻¹, moving the atoms mostly along a, with 53% of its kinetic energy on La, 26% on Pt and 15% on O. A mode can be low because its atoms are heavy, so these shares needn't show which atom is held most loosely.", "A separate calculation of its harmonic spectrum, by frozen waves, found no imaginary mode at its own wavevectors."]}, "run_times": {"this_property": ["Drawing of randomly displaced supercells: 2 s on 4 vCPUs (AMD EPYC).", "r²SCAN single point, 72 runs: from 9 s (80 atoms, 3 k-points) to 43 s (100 atoms, 2×2×2 k-mesh) on 16 vCPUs, summing to 21 min.", "r²SCAN single point, 2 runs (60 atoms, 4 k-points): 26 to 27 s each on 4 vCPUs (AMD EPYC).", "r²SCAN DFPT permittivity and Born charges with their ground state (20 atoms, 60 k-points, further k-points of its own for the field's response): 20 s on 16 vCPUs (AMD EPYC).", "phono3py and FourPhonon, phonon Boltzmann transport with three-phonon scattering and randomly sampled four-phonon processes, after a fit of force constants to given forces (20 atoms, 315 three-phonon q-points): 7.0 min on 16 vCPUs (AMD EPYC).", "Together these used 7.6 vCPU-hours."]}}